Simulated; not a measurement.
{"formula": "Sr3NiOs2O9", "space_group": "P-3m1", "property": "lattice thermal conductivity", "of": {"temperature_K": 300}, "method": {"name": "harmonic phonons by finite displacements in r²SCAN+U", "program": "Our DFT code for the forces and phonopy 4.13 for the interpolation, with our own scripts for the force constants and sums", "known_error": "In our tests of r²SCAN, 11 of 136 crystals with a measured structure had an imaginary mode, and in 7 crystals whose lowest mode was at 20i to 73i cm⁻¹, VASP's lay within 9 cm⁻¹ of it."}, "notes": ["The values leave out spin–orbit coupling.", "The remaining notes are on the crystal's structure and ground state.", "With spin–orbit coupling a gap in r²SCAN+U is usually too narrow, so it needn't be nearer the real one than the gap without.", "The magnetic orders were compared without spin–orbit coupling, which is strong on Os, and can change which is lowest.", "r²SCAN+U can choose the wrong magnetic order, or give one to a crystal that really has none."], "caution": "Some of these results are doubtful; see the notes after them.", "values": {"conductivity_W_per_m_K": null}, "structure": {"cell": {"a": 5.576, "c": 6.844}, "sites": [["Sr", "1a", 0, 0, 0], ["Sr", "2d", "1/3", "2/3", 0.348], ["Ni", "1b", 0, 0, 0.5], ["Os", "2d", "1/3", "2/3", 0.8331], ["O", "3e", 0.5, 0, 0], ["O", "6i", 0.1708, 0.8292, 0.6729]], "relaxed_in": "r²SCAN+U (U = 2.4 eV on Ni)", "starting_structure": "a calculated one from the Alexandria database"}, "ground_state": {"method": "r²SCAN+U", "program": "our DFT code", "energy_above_hull_meV_per_atom": 0, "magnetic_order": "antiferromagnetic"}, "notes_on_the_results": {"notes": ["No conductivity was calculated, since the Boltzmann equation needs every phonon to be real.", "There are imaginary modes at 2 of the 4 wavevectors that were calculated. The lowest calculated mode is 123i cm⁻¹ at A. It has 100% of its kinetic energy on O, and moves the atoms mostly perpendicular to c. O moves furthest. So the crystal would distort at 0 K, unless zero-point motion prevents it. Heat can make such a structure stable, which harmonic phonons can't show.", "The remaining notes are on the crystal's structure and ground state.", "The ground state's band edges weren't searched for again with spin–orbit coupling, so its gap with that may be too wide.", "The crystal has moments on Os, which has no U, and in our tests on such compounds the gap in r²SCAN+U was typically a third of HSE06's."]}, "run_times": {"this_property": ["Our DFT code, r²SCAN+U single point, 53 runs (spin-polarised): from 27 s (30 atoms, 72 k-points) to 3.7 min (60 atoms, 36 k-points) on 16 vCPUs, summing to 92 min.", "Our DFT code, PBEsol+U single point (30 atoms, 36 k-points, spin-polarised): 31 s on 4 vCPUs (Intel Xeon).", "Our DFT code, PBEsol+U single point (30 atoms, 144 k-points, spin-polarised): 26 s on 16 vCPUs (Intel Xeon).", "Our DFT code, PBEsol+U relaxation (30 atoms, 36 k-points, spin-polarised, 6 steps): 29 s on 16 vCPUs (Intel Xeon).", "Our DFT code, PBEsol+U single point with band energies, 2 runs (30 atoms, 144 k-points, bands at 34 k-points, spin-polarised): 23 to 27 s each on 16 vCPUs (Intel Xeon).", "Our DFT code, PBEsol+U DFPT permittivity and Born charges with their ground state (30 atoms, 72 k-points, further k-points of its own for the field's response, spin-polarised): 78 s on 16 vCPUs (AMD EPYC).", "phonopy, phonon spectrum and thermal properties from given force constants (15 atoms): 4 s on 4 vCPUs (AMD EPYC).", "phonopy, phonon density of states from given force constants (15 atoms): 3 s on 4 vCPUs (AMD EPYC).", "Together these used 25 vCPU-hours."]}}